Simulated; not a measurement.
{"formula": "U2Rh3Si5", "space_group": "Ibam", "property": "altermagnetism and spin splitting", "method": {"name": "r²SCAN", "program": "dft", "known_error": "Its classing of a given order agreed with a second analysis for all 137 antiferromagnets in our tests, so it is as sure as the calculated order and structure."}, "notes": ["These values belong to the calculated collinear order, which may well not be the real one, and another order would have others.", "In the calculated order, spins are opposed in all of the U–U pairs at 4.01 Å and in none at 4.22 Å. The real crystal's pattern can be another.", "The values leave out spin–orbit coupling.", "The remaining notes are on the crystal's structure and ground state.", "A partly filled 5f shell has several states in r²SCAN, and a calculation can end in one that is up to 0.1 eV per atom above the lowest, with another gap and another ranking of the magnetic orders. In our tests, r²SCAN's volumes for metals with moments on uranium ran from 4% too small to 7% too large.", "The moments on uranium are the spins alone, without the orbital moment, which opposes the spin and is usually as large or larger. The real moments on uranium, and their order, may be quite different, and in many such metals they vanish.", "DFT can miss strong correlation in the 5f bands of uranium, so the real states at the Fermi level may be quite different.", "r²SCAN can give a metal moments that are too large, or that the real one lacks, and can choose the wrong order."], "structure": {"cell": {"a": 9.854, "b": 11.637, "c": 5.783}, "sites": [["U", "8j", 0.2286, 0.3678, 0], ["Rh", "4a", 0, 0, 0.25], ["Rh", "8j", 0.1069, 0.6415, 0], ["Si", "4b", 0.5, 0, 0.25], ["Si", "8g", 0, 0.2189, 0.25], ["Si", "8j", 0.1572, 0.1041, 0]], "relaxed_in": "r²SCAN", "starting_structure": "a calculated one from the Materials Project"}, "values": {"is_altermagnet": false, "largest_spin_moment_within_a_sphere_μB": 2.27, "best_other_order_less_best_altermagnet_meV_per_magnetic_atom": -19}, "ground_state": {"method": "r²SCAN", "program": "dft", "energy_above_hull_meV_per_atom": 0, "magnetic_order": "antiferromagnetic"}, "notes_on_the_results": {"notes": ["It isn't an altermagnet, since an inversion takes one spin's atoms to the other's, which makes the two spins' bands the same at every k-point. Of the orders that were searched, the best altermagnet lies 19 meV per U higher. That compares the best order of each sort on the structure and k-points of the search's rougher runs, and so leaves out what each gains by relaxing.", "The remaining notes are on the crystal's structure and ground state.", "The crystal's relaxation began in space group C2/c with 20 atoms in the primitive cell, and ended within 0.03 Å of the higher symmetry of space group Ibam."]}}